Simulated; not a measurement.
{"formula": "HfNi9Ga2", "space_group": "P4/mmm", "property": "electric field gradients and quadrupole couplings", "method": {"name": "r²SCAN", "program": "our DFT code", "known_error": "In our tests on 74 crystals, none a known magnet or with a U, 83 quadrupole couplings lay typically 10% from the measured ones, but small ones can be far off, and in four salts with nearly degenerate d orbitals Fe's Mössbauer splittings were mostly 1.6 to 3 times too large."}, "notes": ["The gradients are for atoms at rest. Vzz is the tensor's principal value of largest size. A coupling is the size of eQVzz/h, for the isotope's tabulated quadrupole moment Q (Stone, IAEA, INDC(NDS)-0833, 2021). A site's number counts its element's sites in the structure's order.", "Spin–orbit coupling is left out, which can move the gradients at and beside Hf. In our tests it moved some heavy elements' by next to nothing, and Bi's in Bi₂Se₃ by over half.", "The gradient at Ni1, Ni2, Ni3 and Ni4 is less sure than the known error says. In our repeats of gradients over 0.3 × 10²¹ V/m² that passed our other checks, our DFT code's and VASP's sizes differed by over a quarter at 17 of 48 sites of Ni and 12 of 44 of Ir, against 4% of all others.", "The gradients are those of the magnetic state, whose order, uneven filling of the orbitals or slight distortion can give a site a gradient or an asymmetry that the structure's symmetry forbids. Where it makes a site's atoms differ, the largest is given. An NQR line leaves out the hyperfine field of that order, which would split it.", "The remaining notes are on the crystal's structure and ground state.", "r²SCAN can give a metal moments that are too large, or that the real one lacks, and can choose the wrong order."], "caution": "Some of these results are doubtful; see the notes after them.", "structure": {"cell": {"a": 3.613, "c": 10.641}, "sites": [["Hf", "1a", 0, 0, 0], ["Ni", "1c", 0.5, 0.5, 0], ["Ni", "2e", 0, 0.5, 0.5], ["Ni", "2h", 0.5, 0.5, 0.3389], ["Ni", "4i", 0, 0.5, 0.1776], ["Ga", "2g", 0, 0, 0.3391]], "relaxed_in": "r²SCAN", "starting_structure": "a calculated one, made by putting other elements into a structure from the Materials Project or the Crystallography Open Database and relaxing it with the learned potential PET-OMat"}, "values": {"sites": {"Hf": {"Vzz_1e21_V_per_m2": 2.31, "asymmetry": 0.0, "isotope": "177Hf", "quadrupole_coupling_size_MHz": 188, "highest_NQR_line_MHz": 40.3}, "Ni1": {"Vzz_1e21_V_per_m2": -4.87, "asymmetry": 0.0, "isotope": "61Ni", "quadrupole_coupling_size_MHz": 19.1, "highest_NQR_line_MHz": 9.53}, "Ni2": {"Vzz_1e21_V_per_m2": -2.15, "asymmetry": 0.28, "isotope": "61Ni", "quadrupole_coupling_size_MHz": 8.43, "highest_NQR_line_MHz": 4.27}, "Ni3": {"Vzz_1e21_V_per_m2": -1.13, "asymmetry": 0.0, "isotope": "61Ni", "quadrupole_coupling_size_MHz": 4.43, "highest_NQR_line_MHz": 2.22}, "Ni4": {"Vzz_1e21_V_per_m2": -2.2, "asymmetry": 0.08, "isotope": "61Ni", "quadrupole_coupling_size_MHz": 8.6, "highest_NQR_line_MHz": 4.31}, "Ga": {"Vzz_1e21_V_per_m2": 0.03}}}, "ground_state": {"method": "r²SCAN", "program": "our DFT code", "energy_above_hull_meV_per_atom": 4, "magnetic_order": "ferromagnetic", "kind_of_order_is_decided_in_this_method": false}, "notes_on_the_results": {"notes": ["At Ga, a coarser mesh of k-points changes the gradient by 30%.", "By Löwdin's projections, Ga's p orbital along the axis of Vzz holds 0.88 electrons, and the two across it 0.88 each on average. These counts move charge from anions to cations, so they compare only between sites with like neighbours, and to about 0.03 electron. In our tests an imbalance of under 0.2 electron followed the gradient poorly.", "At Hf, Ni1, Ni2, Ni3 and Ni4, a coarser mesh of k-points may change the gradient by up to a quarter, or by 0.04 × 10²¹ V/m² where it is small.", "At Ga the asymmetry comes out as 0.00, with Vzz along c, and 69Ga's coupling and highest NQR line as 0.11 and 0.055 MHz. Only Vzz is given as a value, and it shows only that the gradient is near zero, since in a metal so small a one may be mostly the k-mesh's noise.", "The remaining notes are on the crystal's structure and ground state.", "The magnetic order is undecided, since the lowest states are too close to rank with confidence."]}, "run_times": {"this_property": ["Our DFT code, r²SCAN single point with electric field gradients, 2 runs (12 atoms, spin-polarised): 48 s (600 k-points) and 64 s (1,296 k-points) on 16 vCPUs (AMD EPYC).", "Our DFT code, r²SCAN single point (12 atoms, 784 k-points, spin-polarised): 51 s on 16 vCPUs (AMD EPYC).", "Together these used 43 vCPU-minutes."]}}